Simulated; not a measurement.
{"formula": "La3RhPd2Sn3", "space_group": "P-62m", "property": "barrier to an atom's migration", "of": {"atom": "La", "mechanism": "vacancy", "path": "the easiest"}, "method": {"name": "r²SCAN in a supercell, on paths from nudged elastic bands in the learned potential PET-MAD", "program": "The DFT code, with UPET 0.3.1 and ASE 3.30 for the paths", "known_error": ""}, "notes": ["The barrier is the least energy, above the lowest form of one isolated vacancy, at which the hops that were found join into an endless path. The energy to make the vacancy, its binding to other defects, and zero-point motion are left out.", "The supercell has 54 atoms and repeats every 11.4 Å, with the crystal's lattice held. The vacancy is neutral, since the crystal is a metal.", "The potential's own figures and the size corrections come from structures that the learned potential PET-MAD relaxed and DFT didn't. The potential was trained on r²SCAN.", "Only hops between La's own sites were tried, though in an alloy a path through another element's may be lower.", "Each energy has its own size correction, for the strain between the defect and its periodic copies, which the potential finds in a cell of 324 atoms.", "The search follows a limited number of forms and hops, and can miss a lower path.", "Fixed settings of the search for hops, unless a run says otherwise: BFGS relaxes the defect's forms to 0.015 eV/Å or for 150 steps, whichever comes first. Each hop is first relaxed halfway along, in up to 5 of the roomiest ways past the atoms in between. Only hops that may bear on a barrier, and a few more, get a band, by one of those ways. Another way gets one only if its middle lies below that band's top, so a lower way can be missed. A band starts with 5 to 9 images between its ends, and has springs of 1 eV/Å² and the improved tangent. FIRE moves it to 0.3 eV/Å or for 25 steps, and then, with its top image climbing and looser limits for the others, to 0.04 eV/Å or for 80 steps. A band that passes a resting place is split there. A top image that hasn't settled is then moved on its own, by BFGS. A hop is given up if its ends relax to other places, if over 0.12 eV/Å is left on its top image, or if an atom jumps over 2.2 Å between images. In a larger cell BFGS relaxes each form and saddle to 0.01 eV/Å or for 110 steps, with a saddle kept from moving along its unstable mode, or along its band if none is found. It counts as lost there if its fastest atom's distance to one of its 4 nearest neighbours changes by over 0.3 Å. Any band still running 120 minutes into the search is stopped, and so is any relaxation at 180 minutes.", "Fixed settings of the denser bands in PET-MAD: up to 12 hops that still have no saddle, and may decide the easiest path or the barrier that was asked for, get such bands from two starts, and keep the lower. Those have 7 to 35 images between their ends, whatever number the run has set, and springs of 5 eV/Å². FIRE moves them whole for up to 250 steps, and only then do their top images climb, by BFGS. They are given up 220 minutes into the search, and in this potential the search's other two limits on time are 180 minutes longer than usual.", "Fixed settings of DFT's correction of a hop: it takes up to 10 quasi-Newton steps, which start from the potential's force constants and move no atom over 0.2 Å. They end once the next is predicted to change the energy by under 0.02 eV, or 0.06 after the last that is allowed, and that change is added. A saddle whose first forces reach 0.15 eV/Å (rms) is also tested by a step off it, if any step is left.", "The values leave out spin–orbit coupling."], "values": {"barrier_eV": 1.84, "path_crosses_the_crystal": "in the ab plane", "hops_calculated_in_DFT": [{"between": "two La sites", "length_Å": 4.0, "direction": "along ⟨2 −1 0⟩", "saddle_above_the_lowest_form_eV": 1.84}], "neighbours_of_the_moving_atom": {"at_the_limiting_saddle": "2 Pd at 2.65 Å and 2 Sn at 3.07 Å", "nearest_other_atom_there": "Rh at 3.28 Å", "nearest_Pd_there_had_they_not_moved": "2.35 to 2.38 Å", "nearest_Pd_when_it_is_on_its_lattice_site": "4 at 3.12 Å"}, "size_correction_in_the_barrier_eV": 0.0, "by_the_learned_potential_alone": {"barrier_eV": 1.8, "energies_along_the_limiting_hop_without_size_correction_eV": [0.0, 0.28, 0.94, 1.6, 1.81, 1.54, 0.9, 0.27, 0.01], "limiting_hop_bows_by_Å": 0.0}}, "structure": {"cell": {"a": 7.663, "c": 4.194}, "sites": [["La", "3f", 0.413, 0, 0], ["Rh", "1a", 0, 0, 0], ["Pd", "2d", "1/3", "2/3", 0.5], ["Sn", "3g", 0.7567, 0, 0.5]], "relaxed_in": "r²SCAN", "starting_structure": "a calculated one from the Open Quantum Materials Database"}, "ground_state": {"method": "r²SCAN", "program": "dft", "energy_above_hull_meV_per_atom": 0, "magnetic_order": "none"}, "notes_on_the_results": {"notes": ["On the potential's vacancy and saddle, r²SCAN found forces of 0.08 eV/Å (rms). Relaxing them in r²SCAN moved atoms by up to 0.06 Å. That took 1 step for the vacancy and 1 step for the saddle.", "Of 4 candidate hops, the potential has a finished band for 2. The search dropped 1 of the 4 beforehand, for lying over about 5 eV halfway or for sliding to another resting place. With no correction for the cell's size, it has the limiting hop's top at 1.81 eV. The lowest hop that this calculation left to the potential is one of 4.19 Å along c, with its top at 2.58 eV. Those with no finished band include one of 5.48 Å along ⟨1 −1 0⟩, whose roughly relaxed middle lies at 4.42 eV.", "Joining hops into one network in all three directions takes 2.92 eV, by a calculation that rests partly on structures which only the potential relaxed.", "In the supercell the potential has 1.81 eV for the saddle that limits its own easiest path, and on the same structures, with no atom moved, a second potential, PET-OMat, has 1.90 eV."]}, "run_times": {"this_property": ["The learned potential PET-MAD, relaxations and nudged elastic bands for a vacancy's hops, then single points of the smaller cell in PET-OMat (53 atoms, at least 2 paths, minima and saddles relaxed again with 323 atoms): 4.7 min on 16 vCPUs (AMD EPYC).", "The learned potential PET-MAD, finite-difference Hessian to precondition DFT's steps, 2 runs (53 atoms): 32 to 33 s each on 4 vCPUs (Intel Xeon).", "r²SCAN single point, 4 runs (53 atoms, 50 k-points): 1.7 to 5.4 min each on 16 vCPUs, summing to 11 min.", "Together these used 4.3 vCPU-hours."]}}